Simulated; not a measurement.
{"formula": "Mg2Cr3VS8", "space_group": "R-3m", "property": "Bader charges", "method": {"name": "r²SCAN, with Bader's analysis of the density", "program": "our DFT code", "known_error": "In our tests on over 100 crystals, our DFT code's and VASP's mean charges of an element differed by 0.01 e in the median, and by about 0.3 e at most, in perchlorates, where our DFT code's match a calculation with all the electrons."}, "notes": ["A Bader charge is not an oxidation state: in a salt it's usually smaller, and in an alloy it also counts how the atoms share the space.", "Our own script averages the atoms' charges, and gives any maximum of the density on a bond between two like atoms of a non-metal or metalloid to those atoms.", "The remaining notes are on the crystal's structure and ground state.", "r²SCAN can choose the wrong magnetic order, or give one to a crystal that really has none."], "caution": "The crystal's structure or ground state is in some doubt; see the notes after the results.", "structure": {"cell": {"a": 7.219, "c": 17.659}, "sites": [["Mg", "6c", 0, 0, 0.3754], ["Cr", "9d", 0.5, 0, 0.5], ["V", "3a", 0, 0, 0], ["S", "6c", 0, 0, 0.2375], ["S", "18h", 0.1509, 0.8491, 0.0883]], "relaxed_in": "r²SCAN", "starting_structure": "a calculated one from the Materials Project"}, "values": {"mean_charges_e": {"Mg": 1.67, "Cr": 1.43, "V": 1.57, "S": -1.15}, "mean_basin_volumes_Å3": {"Mg": 6.4, "Cr": 9.8, "V": 9.9, "S": 26.7}}, "ground_state": {"method": "r²SCAN", "program": "our DFT code", "energy_above_hull_meV_per_atom": 19, "magnetic_order": "ferromagnetic", "kind_of_order_is_decided_in_this_method": false}, "notes_on_the_results": {"notes": ["The remaining notes are on the crystal's structure and ground state.", "The magnetic order is undecided, since an order that lay near or below parallel spins in rougher runs has no final run on this structure.", "A distortion to a lower symmetry strains the crystal by up to 0.6% and shifts atoms by up to 0.02 Å, which is averaged out in the structure that is given.", "Without a U, the gap in r²SCAN of a compound with moments on an open d shell can be several times too narrow."]}, "run_times": {"this_property": ["Our DFT code, r²SCAN single point with Bader charges (28 atoms, 256 k-points, spin-polarised): 6.2 min on 16 vCPUs (AMD EPYC)."]}}